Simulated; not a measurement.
{"formula": "Ca2MnRh4As3", "space_group": "P-4m2", "property": "electric field gradients and quadrupole couplings", "method": {"name": "r²SCAN", "program": "dft", "known_error": "In our tests on 74 crystals, none a known magnet or with a U, 83 quadrupole couplings lay typically 10% from the measured ones, but small ones can be far off, and in four salts with nearly degenerate d orbitals Fe's Mössbauer splittings were mostly 1.6 to 3 times too large."}, "notes": ["The gradients are for atoms at rest. Vzz is the tensor's principal value of largest size. A coupling is the size of eQVzz/h, for the isotope's tabulated quadrupole moment Q (Stone, IAEA, INDC(NDS)-0833, 2021). A site's number counts its element's sites in the structure's order.", "The gradients are those of the magnetic state, whose order, uneven filling of the orbitals or slight distortion can give a site a gradient or an asymmetry that the structure's symmetry forbids. Where it makes a site's atoms differ, the largest is given. An NQR line leaves out the hyperfine field of that order, which would split it.", "The remaining notes are on the crystal's structure and ground state.", "r²SCAN can give a metal moments that are too large, or that the real one lacks, and can choose the wrong order."], "caution": "Some of these results are doubtful; see the notes after them.", "structure": {"cell": {"a": 4.133, "c": 10.304}, "sites": [["Ca", "2g", 0, 0.5, 0.2504], ["Mn", "1a", 0, 0, 0], ["Rh", "1c", 0.5, 0.5, 0.5], ["Rh", "1d", 0, 0, 0.5], ["Rh", "2g", 0, 0.5, 0.8669], ["As", "1b", 0.5, 0.5, 0], ["As", "2g", 0, 0.5, 0.6353]], "relaxed_in": "r²SCAN", "starting_structure": "a calculated one from the Alexandria database"}, "values": {"sites": {"Ca": {"Vzz_1e21_V_per_m2": 0.73, "asymmetry": 0.78, "isotope": "43Ca", "quadrupole_coupling_size_MHz": 0.718, "highest_NQR_line_MHz": 0.144}, "Mn": {"Vzz_1e21_V_per_m2": 1.32, "asymmetry": 0.0, "isotope": "55Mn", "quadrupole_coupling_size_MHz": 10.5, "highest_NQR_line_MHz": 3.15}, "Rh1": {"Vzz_1e21_V_per_m2": -1.38, "asymmetry": 0.0}, "Rh2": {"Vzz_1e21_V_per_m2": 1.17, "asymmetry": 0.0}, "Rh3": {"Vzz_1e21_V_per_m2": 10.1, "asymmetry": 0.55}, "As1": {"Vzz_1e21_V_per_m2": -1.42, "asymmetry": 0.0, "Vzz_axis": "along c", "isotope": "75As", "quadrupole_coupling_size_MHz": 10.7, "highest_NQR_line_MHz": 5.34}, "As2": {"Vzz_1e21_V_per_m2": -6.98, "asymmetry": 0.33, "Vzz_axis": "along c (towards a neighbouring Rh)", "isotope": "75As", "quadrupole_coupling_size_MHz": 52.5, "highest_NQR_line_MHz": 26.7}}}, "ground_state": {"method": "r²SCAN", "program": "dft", "energy_above_hull_meV_per_atom": 24, "magnetic_order": "antiferromagnetic"}, "notes_on_the_results": {"notes": ["At As1, a coarser mesh of k-points changes the gradient by 6%.", "By Löwdin's projections, As1's p orbital along the axis of Vzz holds 1.27 electrons, and the two across it 1.27 each on average; As2's p orbital along the axis of Vzz holds 1.23 electrons, and the two across it 1.20 each on average. These counts move charge from anions to cations, so they compare only between sites with like neighbours, and to about 0.03 electron. In our tests an imbalance of under 0.2 electron followed the gradient poorly.", "At Ca, Mn, Rh1, Rh2 and Rh3, a coarser mesh of k-points may change the gradient by up to a quarter, or by 0.04 × 10²¹ V/m² where it is small."]}, "run_times": {"this_property": ["r²SCAN single point with electric field gradients, 2 runs (20 atoms, spin-polarised): 62 s (243 k-points) and 2.5 min (512 k-points) on 16 vCPUs (AMD EPYC).", "r²SCAN single point (20 atoms, 243 k-points, spin-polarised): 86 s on 16 vCPUs (AMD EPYC).", "Together these used 79 vCPU-minutes."]}}